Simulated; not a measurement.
{"material": "amorphous Sc₀.₇Al₀.₃O₁.₅ on SiGe₃", "family": "amorphous insulators on silicon, germanium and other cubic channels", "design": {"channel": "SiGe3", "host": "Sc", "guest": "Al", "share": 0.3, "nitrogen": 0}, "what": "one cell of amorphous Sc₀.₇Al₀.₃O₁.₅", "formula": "Al13Sc31O66", "method": "Quenched from the melt with the learned potential PET-MAD, which also gave the vibrations, and relaxed with its cell in r²SCAN (our DFT code). The gap with vibrations is from one snapshot, so its difference from the gap at rest is noisy. A gap is at Γ. It passes over one filled level for every 20 anions, and up to as many empty ones that are spread over fewer than ten atoms. Our DFT code is version 0.2.0, and VASP is version 6.6.1, in our patched build r10. PET-MAD gives forces in two ways, as the gradient of its energy and by a quicker direct prediction, which needn't agree with it. This cell was quenched with the gradient, and the glasses in the method's own check against measurements with the direct forces. The optical permittivity is from r²SCAN in VASP.", "check_against_measurements": {"summary": "This method failed its check, against internal photoemission from one group on 12 channels and photoemission from seven groups on silicon. Between channels, a change in the insulator's conduction edge over the channel's valence edge was 0.68 eV off (root mean square), where 0.5 was allowed and predicting no change gives 0.70. A change of insulator was 0.69 eV off for electrons, against 0.64, and 0.87 for holes, against 0.92. Without silica, both were about twice as far off as predicting no change. Against internal photoemission, the conduction edges of insulators other than silica lay 0.5 eV too low on silicon, on average, and 0.5 eV too high on germanium. Barriers for holes were 0.7 eV too high on average, and Al₂O₃'s and HfO₂'s on silicon 0.9 to 2.3 eV too high. Nine of the alloy channels weren't compared, SiGe among them. The channel's gap, which the barrier for electrons subtracts, is unchecked, as are the density, the permittivity and the bonds.", "properties": {}}, "caveats": ["By our own rule, a cell is partly crystallised if its cations' strongest Bragg peak is over half a perfect crystal's. Glassy ones have 0.15 to 0.4 of it, and some lie between.", "The hybrid's gaps of these glasses can miss those of real films by about 2 eV either way. Silica's is 9.9 eV against a measured 8.9 (Afanas'ev and Stesmans, 2000)."], "quench_ps": 13.8, "partly_crystallised": false, "density_g_cm3": 3.41, "optical_permittivity_zz": 3.64, "gap_ev": {"r2scan": 4.483, "hse06": 5.627, "dielectric_dependent_pbe0": 6.619, "dielectric_dependent_pbe0_with_vibrations": 6.144}, "cations": {"Al": {"anions_around": 4.308, "median_bond_angstrom": 1.791}, "Sc": {"anions_around": 5.742, "median_bond_angstrom": 2.094}}, "largest_force_left_ev_angstrom": 0.042, "structure_from_learned_potential": {"lattice_angstrom": [[11.132, 0.0, 0.0], [0.0, 11.132, 0.0], [0.0, 0.0, 11.132]], "sites_fractional": [["Sc", 0.6372, 0.9253, 0.922], ["O", 0.7947, 0.9489, 0.0153], ["O", 0.6509, 0.7493, 0.9602], ["Sc", 0.5883, 0.1888, 0.37], ["Al", 0.7403, 0.2813, 0.6324], ["Sc", 0.1805, 0.9159, 0.7613], ["O", 0.1712, 0.5584, 0.7251], ["Sc", 0.568, 0.6041, 0.7167], ["Sc", 0.7728, 0.6324, 0.2815], ["O", 0.231, 0.4702, 0.4605], ["Al", 0.2812, 0.827, 0.489], ["O", 0.0911, 0.3398, 0.829], ["Sc", 0.7619, 0.6097, 0.956], ["Al", 0.4294, 0.005, 0.1493], ["Sc", 0.936, 0.3555, 0.9229], ["Al", 0.9604, 0.0588, 0.6036], ["O", 0.2066, 0.0472, 0.8746], ["Sc", 0.8016, 0.1252, 0.0043], ["Sc", 0.8534, 0.5814, 0.6061], ["O", 0.8759, 0.6611, 0.1198], ["O", 0.4749, 0.9901, 0.8167], ["O", 0.7409, 0.6698, 0.7109], ["O", 0.6302, 0.1291, 0.9425], ["Sc", 0.1102, 0.2637, 0.2305], ["O", 0.303, 0.9241, 0.6283], ["O", 0.3963, 0.1192, 0.0411], ["Al", 0.5768, 0.4564, 0.2164], ["O", 0.6144, 0.755, 0.2983], ["O", 0.397, 0.5427, 0.7897], ["O", 0.294, 0.9199, 0.1449], ["O", 0.8882, 0.4869, 0.2926], ["O", 0.3997, 0.6765, 0.0475], ["O", 0.4719, 0.2612, 0.8258], ["Sc", 0.6434, 0.3292, 0.8954], ["Sc", 0.9166, 0.8327, 0.0629], ["Sc", 0.1354, 0.859, 0.2598], ["O", 0.1226, 0.7643, 0.4379], ["O", 0.5906, 0.4126, 0.6524], ["O", 0.9141, 0.7607, 0.8942], ["O", 0.541, 0.5995, 0.5326], ["Sc", 0.1453, 0.3187, 0.5505], ["O", 0.6465, 0.5242, 0.3535], ["O", 0.476, 0.3501, 0.4437], ["O", 0.9346, 0.8721, 0.2798], ["Sc", 0.5499, 0.9118, 0.3802], ["Sc", 0.1843, 0.0402, 0.0568], ["O", 0.0113, 0.9676, 0.729], ["O", 0.7764, 0.3125, 0.7819], ["Sc", 0.8885, 0.0561, 0.3175], ["O", 0.2439, 0.949, 0.3905], ["Al", 0.9028, 0.3983, 0.4248], ["O", 0.6188, 0.5117, 0.8841], ["O", 0.8486, 0.915, 0.5691], ["Al", 0.1498, 0.0705, 0.3956], ["O", 0.9995, 0.3797, 0.1139], ["O", 0.0692, 0.1752, 0.6316], ["Sc", 0.4643, 0.2879, 0.6426], ["O", 1.0, 0.4559, 0.5363], ["O", 0.8421, 0.6696, 0.4493], ["O", 0.2796, 0.6996, 0.5876], ["O", 0.7044, 0.0414, 0.3908], ["O", 0.7763, 0.326, 0.0211], ["O", 0.0135, 0.0176, 0.4586], ["Al", 0.3133, 0.6713, 0.7394], ["O", 0.4598, 0.7536, 0.7369], ["O", 0.2883, 0.3108, 0.659], ["O", 0.8997, 0.5227, 0.8646], ["O", 0.7172, 0.9427, 0.7608], ["O", 0.832, 0.1526, 0.603], ["Sc", 0.8532, 0.8304, 0.7375], ["Sc", 0.9491, 0.814, 0.4593], ["Sc", 0.2255, 0.7354, 0.0406], ["Sc", 0.0289, 0.5615, 0.1483], ["O", 0.9487, 0.1675, 0.919], ["O", 0.8427, 0.144, 0.1742], ["Al", 0.3468, 0.4276, 0.3636], ["Sc", 0.5551, 0.7393, 0.1126], ["O", 0.1496, 0.6895, 0.2025], ["Al", 0.476, 0.1221, 0.9006], ["O", 0.0876, 0.8805, 0.0629], ["Al", 0.4528, 0.9025, 0.6857], ["O", 0.2774, 0.3534, 0.2418], ["O", 0.5441, 0.9348, 0.5586], ["O", 0.11, 0.602, 0.9942], ["Al", 0.6031, 0.4549, 0.4931], ["Sc", 0.1377, 0.6027, 0.5428], ["O", 0.2183, 0.76, 0.8426], ["Sc", 0.7014, 0.021, 0.5934], ["O", 0.4391, 0.5385, 0.2914], ["O", 0.6091, 0.1917, 0.5719], ["Sc", 0.2507, 0.4165, 0.803], ["O", 0.0926, 0.0696, 0.2427], ["O", 0.4148, 0.7846, 0.4039], ["O", 0.1784, 0.2148, 0.0752], ["O", 0.6529, 0.5746, 0.1296], ["Sc", 0.341, 0.2987, 0.0851], ["O", 0.5047, 0.3885, 0.0867], ["O", 0.4804, 0.0608, 0.291], ["O", 0.7687, 0.3988, 0.5184], ["Sc", 0.0388, 0.6344, 0.8347], ["Sc", 0.8326, 0.3246, 0.1941], ["Al", 0.5098, 0.6539, 0.3851], ["O", 0.3017, 0.4242, 0.9721], ["O", 0.938, 0.2633, 0.3495], ["O", 0.5424, 0.9163, 0.0904], ["Sc", 0.0838, 0.1636, 0.8096], ["O", 0.184, 0.2203, 0.4095], ["O", 0.6552, 0.3137, 0.2632], ["O", 0.983, 0.6986, 0.6482], ["Sc", 0.4507, 0.5232, 0.9696]]}, "structure_after_r2scan": {"lattice_angstrom": [[11.08, -0.161, 0.105], [-0.161, 11.423, 0.07], [0.105, 0.07, 10.778]], "sites_fractional": [["Sc", 0.6413, 0.9306, 0.9337], ["O", 0.8007, 0.9568, 0.0258], ["O", 0.6546, 0.7582, 0.9642], ["Sc", 0.5857, 0.1851, 0.3721], ["Al", 0.7486, 0.2721, 0.6301], ["Sc", 0.1698, 0.9251, 0.7556], ["O", 0.1705, 0.576, 0.719], ["Sc", 0.5596, 0.606, 0.7137], ["Sc", 0.772, 0.6254, 0.2844], ["O", 0.2305, 0.4638, 0.4564], ["Al", 0.2819, 0.8295, 0.4835], ["O", 0.0836, 0.3607, 0.8192], ["Sc", 0.7581, 0.6206, 0.9401], ["Al", 0.4261, 0.9952, 0.1604], ["Sc", 0.9183, 0.3615, 0.897], ["Al", 0.9749, 0.0721, 0.6173], ["O", 0.2053, 0.0431, 0.8752], ["Sc", 0.8066, 0.1303, 0.0087], ["Sc", 0.8548, 0.5682, 0.634], ["O", 0.8725, 0.6573, 0.1146], ["O", 0.4773, 0.987, 0.822], ["O", 0.7347, 0.668, 0.7241], ["O", 0.6311, 0.1244, 0.9549], ["Sc", 0.1059, 0.2624, 0.2196], ["O", 0.3035, 0.9184, 0.6271], ["O", 0.3926, 0.1071, 0.0497], ["Al", 0.5814, 0.4478, 0.2123], ["O", 0.6188, 0.7424, 0.3037], ["O", 0.3903, 0.5613, 0.798], ["O", 0.292, 0.9083, 0.145], ["O", 0.896, 0.491, 0.2882], ["O", 0.397, 0.6792, 0.0493], ["O", 0.4712, 0.2522, 0.8365], ["Sc", 0.6322, 0.3336, 0.9092], ["Sc", 0.9127, 0.8318, 0.0673], ["Sc", 0.1314, 0.8534, 0.2621], ["O", 0.1225, 0.764, 0.4385], ["O", 0.5731, 0.4201, 0.6548], ["O", 0.908, 0.7607, 0.894], ["O", 0.5421, 0.5975, 0.5242], ["Sc", 0.1445, 0.3175, 0.5573], ["O", 0.6576, 0.5026, 0.3463], ["O", 0.4736, 0.3442, 0.4416], ["O", 0.9338, 0.8675, 0.2806], ["Sc", 0.5632, 0.9101, 0.3709], ["Sc", 0.1891, 0.0337, 0.0608], ["O", 0.9973, 0.9472, 0.7127], ["O", 0.7679, 0.3183, 0.7812], ["Sc", 0.8882, 0.0414, 0.319], ["O", 0.2378, 0.9506, 0.3902], ["Al", 0.9091, 0.4115, 0.4289], ["O", 0.6137, 0.512, 0.8813], ["O", 0.8194, 0.8924, 0.551], ["Al", 0.1522, 0.073, 0.3954], ["O", 0.0038, 0.3804, 0.1076], ["O", 0.0921, 0.1673, 0.6591], ["Sc", 0.4613, 0.2883, 0.6466], ["O", 0.0035, 0.4593, 0.5483], ["O", 0.8423, 0.6497, 0.4562], ["O", 0.2921, 0.6962, 0.5718], ["O", 0.7075, 0.044, 0.3843], ["O", 0.7762, 0.3259, 0.0227], ["O", 0.0097, 0.0298, 0.4632], ["Al", 0.3121, 0.6845, 0.7338], ["O", 0.4619, 0.759, 0.732], ["O", 0.2885, 0.3259, 0.6709], ["O", 0.8963, 0.5308, 0.8344], ["O", 0.7192, 0.9472, 0.7652], ["O", 0.8404, 0.1491, 0.6087], ["Sc", 0.8433, 0.8296, 0.7329], ["Sc", 0.9408, 0.7957, 0.4703], ["Sc", 0.2265, 0.7389, 0.0377], ["Sc", 0.0252, 0.5594, 0.1435], ["O", 0.945, 0.179, 0.9027], ["O", 0.8655, 0.152, 0.1795], ["Al", 0.3468, 0.4166, 0.3595], ["Sc", 0.5539, 0.735, 0.1183], ["O", 0.1424, 0.6883, 0.2015], ["Al", 0.4794, 0.1144, 0.9065], ["O", 0.0857, 0.8792, 0.0612], ["Al", 0.4532, 0.9048, 0.6864], ["O", 0.2801, 0.341, 0.2334], ["O", 0.5437, 0.9403, 0.5536], ["O", 0.1145, 0.6019, 0.9852], ["Al", 0.6012, 0.4535, 0.4921], ["Sc", 0.1431, 0.6011, 0.5329], ["O", 0.2136, 0.7713, 0.8356], ["Sc", 0.7043, 0.0188, 0.5923], ["O", 0.4414, 0.5327, 0.2905], ["O", 0.6141, 0.194, 0.5746], ["Sc", 0.2442, 0.4409, 0.805], ["O", 0.1006, 0.0734, 0.2377], ["O", 0.4131, 0.7911, 0.387], ["O", 0.1748, 0.2114, 0.0457], ["O", 0.6418, 0.5729, 0.12], ["Sc", 0.3449, 0.289, 0.0727], ["O", 0.5111, 0.379, 0.079], ["O", 0.4772, 0.0562, 0.3009], ["O", 0.7709, 0.3971, 0.525], ["Sc", 0.04, 0.6503, 0.8294], ["Sc", 0.8401, 0.3257, 0.1991], ["Al", 0.4944, 0.6575, 0.3842], ["O", 0.3052, 0.4228, 0.9734], ["O", 0.9548, 0.2832, 0.355], ["O", 0.5464, 0.9111, 0.1154], ["Sc", 0.1108, 0.1921, 0.846], ["O", 0.1896, 0.218, 0.4176], ["O", 0.6553, 0.3028, 0.2571], ["O", 0.9769, 0.7016, 0.6457], ["Sc", 0.4505, 0.5279, 0.978]]}, "run_times": ["r²SCAN and HSE06 on the channel's crystal in our DFT code (8 atoms): 227 s on 16 vCPUs (AMD EPYC).", "melt and quench of the insulator on the channel with PET-MAD, 10 runs (239 atoms): 476 to 1,317 s each on 16 vCPUs (AMD EPYC, Intel Xeon).", "r²SCAN relaxation of the stack in our DFT code, 10 runs (239 atoms): 188 to 323 s each on 16 vCPUs (AMD EPYC, Intel Xeon).", "melt, quench and vibrations of the glass with PET-MAD, on its energy's gradient, 6 runs (110 atoms): 1,768 to 1,846 s each on 4 vCPUs (Intel Xeon).", "r²SCAN relaxation of the glass in our DFT code, 6 runs (110 atoms): 106 to 324 s each on 16 vCPUs (AMD EPYC, Intel Xeon).", "levels of the glass in our DFT code, once with HSE06 and twice with dielectric-dependent PBE0, 6 runs (110 atoms): 231 to 377 s each on 16 vCPUs (AMD EPYC, Intel Xeon)."]}